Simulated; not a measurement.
{"formula": "FeCO3", "space_group": "C2/c", "property": "a calculation that gave no result", "of": {"calculation": "magnetocrystalline anisotropy", "settings": {"functional": "r2SCAN", "self-consistent": false}}, "method": {"name": "magnetocrystalline anisotropy, for the crystal as relaxed in r²SCAN+U (U = 2.5 eV on Fe)", "program": "dft"}, "notes": ["The remaining notes are on the crystal's structure and ground state.", "In our tests on oxides, the gap in r²SCAN with a U missed measured ones by 0.5 eV on average, and was about as often too wide as too narrow.", "r²SCAN+U can choose the wrong magnetic order, or give one to a crystal that really has none.", "With a U, an order of the d orbitals can distort a crystal far more than it really does."], "structure": {"cell": {"a": 8.066, "b": 4.749, "c": 5.763, "beta": 117.32}, "sites": [["Fe", "4c", 0.25, 0.25, 0], ["C", "4e", 0, 0.2458, 0.25], ["O", "4e", 0, 0.9754, 0.25], ["O", "8f", 0.1369, 0.3813, 0.2464]], "relaxed_in": "r²SCAN+U (U = 2.5 eV on Fe)", "starting_structure": "a measured one from the Crystallography Open Database"}, "ground_state": {"method": "r²SCAN+U", "program": "dft", "energy_above_hull_meV_per_atom": 0, "magnetic_order": "antiferromagnetic"}, "notes_on_the_results": {"notes": ["The anisotropy is not settled, since the spins' response to spin–orbit coupling comes out unstable. An unstable response may be the method's fault, or the calculated collinear order may be no minimum.", "The remaining notes are on the crystal's structure and ground state.", "The crystal's relaxation began in space group R-3c with 10 atoms in the primitive cell, and didn't keep that symmetry."]}, "run_times": {"this_calculation": ["r²SCAN single point with force-theorem magnetic anisotropy, stopped by an error, 3 runs (20 atoms, 48 k-points, spin-polarised): 96 s to 2.1 min each on 16 vCPUs, summing to 5.5 min."]}}